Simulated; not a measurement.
{"material": "amorphous SiO₂/largely crystalline HfO₂ with an oxide layer of 75% La and 25% Zr", "family": "dipole layers between amorphous silica and largely crystalline hafnia", "design": {"dopant": "La", "codopant": "Zr", "share": 25}, "added_cations_1e14_per_cm2": {"La": 5.44, "Zr": 1.81}, "method": "Learned potentials made this structure. NEP89 quenched the two films, and PET-MAD relaxed them, and then, with every mass set to 25 u, melted the middle of the stack at 5000 K, held it at 3200 K for 4.5 ps, cooled it to 1400 K in 9 ps and then to 100 K, and relaxed it. r²SCAN at 500 eV (PAW, Γ point, dipole correction) then relaxed it for up to 12 steps, towards 0.12 eV/Å. Atoms tagged 0 stayed where the potentials put them, and those tagged 2 moved as one body. The undoped stacks' and crystalline oxides' values were calculated beforehand in the DFT code, with the same PAW files. A threshold shift is the vacuum step of a blank, which is the same stack with a layer of HfO₂, less this stack's.", "check_against_measurements": "This method missed its check: for six elements, differences between mean shifts were 0.32 V off, where 0.25 was allowed and predicting no change gives 0.44. That supports a large change's direction, and not its size. The other quantities are unchecked. No measured shift was compared for Zr.", "limits": "There is no silicon channel, gate metal or fixed charge, and the layer was put at the interface by hand. The potentials have no explicit long-range electrostatics. PET-MAD's energies favour large dipoles more than r²SCAN's do, so it probably exaggerates differences between layers. The slab's free faces can set its gap. The melt's height is fixed by an assumed volume for each oxide, which the added thickness mostly repeats.", "note": "This is one small glass. Its step scatters from glass to glass by 0.6 to 1.2 V, depending on the layer, so only the mean of many is a prediction. A state's shares are as the DFT code divides it among the atoms, and another division would give other shares.", "zero_of_the_shifts": "The blank only adds HfO₂ to HfO₂, which should shift nothing, yet its vacuum step lies 0.26 ± 0.05 V from that of the stack with no layer, for an unknown cause. So the zero of these shifts is unsure by about that much, and those from the blank were mostly more negative than the measured ones.", "threshold_shift_of_all_cells_V": {"mean": -0.582, "standard_error": 0.071, "cells": 128, "mean_from_the_stack_with_no_layer": -0.317}, "r2SCAN": {"vacuum_step_hafnia_less_silica_eV": -0.617, "slab_gap_eV": 4.259, "highest_filled_state_shares": {"O": 0.95, "Si": 0.0, "Hf": 0.02, "La": 0.02, "Zr": 0.01}, "lowest_empty_state_shares": {"O": 0.4, "Si": 0.0, "Hf": 0.59, "La": 0.0, "Zr": 0.0}, "threshold_shift_V": -1.212, "largest_force_left_eV_per_angstrom": 0.081, "dopants": {"La": {"effective_coordination_number": 5.46, "oxygen_bond_angstrom": 2.434, "share_of_its_oxygens_on_Si": 0.37, "share_of_its_oxygens_on_Hf": 0.59}, "Zr": {"effective_coordination_number": 5.39, "oxygen_bond_angstrom": 2.096, "share_of_its_oxygens_on_Si": 0.42, "share_of_its_oxygens_on_Hf": 0.5}}, "Si_O_Si_bridges": 42, "oxygens_on_one_Si": 12, "O_O_bonds": 0}, "structure_from_the_learned_potentials": {"cell_angstrom": [10.5, 10.5, 29.0], "elements": "O O Si O O Si O O O O Si Si O Si O O Si Si Si O Si O O O Si Si O O O O Si Si O O O O Si O O O O O Si O Si Si O Si O O O O Si O O O O O O O O Si O Si Si Si O O Si O O O O O Hf O O O O O O Hf Hf Hf Hf O Hf Hf O O O O O O O Hf O Hf O O O O O O Hf O Hf Hf O O Hf O Hf O O O O O Hf Hf Hf O O Hf O O O Hf O O O Hf Hf O O Hf O O O O Hf Hf O O O La O O O La O O Zr O Zr O La O O La La O O O La", "tags": "100111001101111001110010100101000110100000010100001100010110011111110101211221212111122111112222212112211222112221221111111122221112212212112222111111111111111111111", "positions_angstrom": [[3.892, 2.165, 15.619], [4.109, 6.675, 7.228], [1.584, 4.051, 7.752], [8.967, 8.991, 12.011], [6.96, 5.395, 11.207], [1.648, 4.526, 11.032], [2.352, 7.379, 5.475], [8.678, 5.124, 7.369], [2.152, 0.006, 9.395], [8.729, 3.244, 9.443], [1.629, 8.667, 6.196], [7.216, 4.461, 12.598], [0.536, 3.996, 17.66], [1.526, 9.032, 9.346], [6.444, 10.242, 12.228], [1.655, 8.47, 7.822], [7.398, 9.168, 8.285], [4.306, 7.95, 14.255], [9.191, 9.839, 10.676], [2.642, 3.417, 11.826], [3.836, 0.393, 6.054], [2.869, 3.189, 7.284], [2.3, 5.938, 11.579], [0.127, 3.354, 7.588], [3.307, 7.213, 11.334], [7.943, 5.652, 6.005], [7.91, 9.407, 5.185], [0.006, 9.207, 9.916], [6.96, 10.434, 7.365], [2.404, 8.115, 10.334], [5.672, 6.67, 7.648], [6.789, 10.482, 5.744], [5.194, 10.15, 5.504], [4.767, 10.412, 10.095], [3.786, 9.278, 15.135], [5.534, 3.272, 6.41], [0.566, 3.186, 16.212], [0.074, 8.82, 5.708], [6.182, 8.06, 8.344], [6.534, 6.389, 6.317], [7.602, 4.289, 5.132], [2.514, 9.981, 5.802], [3.943, 3.288, 6.054], [3.46, 2.148, 9.704], [9.007, 8.393, 5.911], [5.724, 0.68, 11.185], [3.984, 0.674, 7.659], [2.973, 6.073, 6.222], [8.116, 2.613, 7.035], [3.692, 1.853, 5.3], [0.219, 4.381, 11.717], [1.722, 4.376, 9.4], [9.042, 3.619, 7.883], [3.614, 4.779, 5.4], [7.008, 1.477, 5.099], [4.654, 6.682, 10.575], [8.846, 6.849, 5.358], [3.738, 7.97, 12.683], [8.037, 3.086, 12.016], [8.65, 8.45, 7.509], [5.913, 5.393, 8.616], [3.615, 0.637, 9.2], [9.277, 1.005, 10.918], [8.193, 2.252, 10.614], [3.959, 2.846, 11.05], [5.632, 5.426, 10.248], [8.324, 5.2, 13.524], [4.856, 4.077, 10.594], [7.038, 2.917, 5.869], [7.898, 9.615, 9.722], [1.665, 5.462, 6.974], [6.762, 1.589, 10.284], [0.505, 5.988, 23.894], [6.887, 2.63, 19.523], [2.93, 4.216, 19.81], [8.146, 7.729, 21.885], [5.425, 0.733, 22.08], [0.886, 7.616, 13.733], [8.19, 2.477, 23.84], [3.72, 9.418, 20.237], [0.5, 2.488, 23.899], [0.087, 8.225, 15.387], [2.831, 7.586, 19.726], [10.421, 6.036, 18.435], [5.263, 5.99, 18.251], [0.498, 9.49, 23.901], [6.898, 4.228, 23.467], [7.764, 7.809, 19.75], [3.829, 0.545, 17.872], [9.228, 9.55, 20.163], [6.691, 5.94, 19.759], [9.389, 2.616, 20.174], [8.146, 4.226, 21.882], [8.19, 9.474, 23.846], [5.425, 4.233, 22.077], [1.648, 7.739, 23.472], [0.175, 0.736, 22.083], [3.049, 0.757, 19.728], [2.896, 7.744, 21.885], [9.205, 9.466, 16.533], [1.602, 5.671, 19.57], [8.146, 0.725, 21.887], [5.425, 7.736, 22.079], [6.924, 0.85, 17.624], [0.3, 2.163, 18.78], [0.173, 7.738, 22.085], [4.31, 2.484, 22.366], [6.896, 7.729, 23.47], [4.209, 2.427, 20.17], [1.275, 3.788, 14.916], [1.646, 0.738, 23.475], [8.195, 5.973, 23.84], [9.561, 2.483, 22.369], [1.26, 1.828, 16.865], [5.749, 2.482, 23.894], [2.941, 9.49, 23.845], [1.225, 9.51, 16.539], [1.765, 2.583, 19.96], [7.964, 4.314, 19.775], [10.366, 9.431, 18.294], [8.469, 0.739, 16.117], [1.548, 0.919, 14.14], [4.75, 1.771, 11.955], [7.773, 0.759, 19.585], [2.896, 4.236, 21.881], [2.946, 5.988, 23.835], [2.944, 2.491, 23.843], [9.563, 5.982, 22.368], [3.995, 7.546, 18.114], [6.021, 4.777, 16.768], [4.104, 5.966, 20.238], [9.559, 9.485, 22.372], [6.895, 0.728, 23.472], [9.136, 7.696, 18.382], [5.752, 5.982, 23.891], [4.313, 5.985, 22.363], [9.356, 5.921, 20.273], [0.175, 4.233, 22.083], [3.868, 4.405, 18.088], [6.797, 10.418, 15.325], [1.651, 4.236, 23.47], [4.309, 9.486, 22.37], [5.748, 9.481, 23.898], [2.896, 0.742, 21.888], [9.558, 2.625, 15.757], [7.846, 5.989, 15.923], [9.316, 0.863, 18.188], [8.758, 7.842, 14.432], [1.166, 0.293, 19.161], [9.91, 6.711, 12.481], [6.63, 7.361, 17.548], [8.974, 0.46, 14.142], [2.585, 0.495, 15.702], [8.677, 4.885, 18.008], [7.513, 9.401, 13.72], [5.854, 4.199, 13.393], [5.236, 2.539, 17.546], [1.091, 7.946, 18.862], [10.383, 6.562, 16.416], [5.518, 9.351, 17.093], [3.801, 4.264, 14.53], [5.953, 8.082, 14.269], [6.71, 9.501, 19.515], [3.92, 6.507, 14.889], [10.413, 2.223, 13.359]]}, "structure_after_r2SCAN": {"cell_angstrom": [10.5, 10.5, 29.0], "elements": "O O Si O O Si O O O O Si Si O Si O O Si Si Si O Si O O O Si Si O O O O Si Si O O O O Si O O O O O Si O Si Si O Si O O O O Si O O O O O O O O Si O Si Si Si O O Si O O O O O Hf O O O O O O Hf Hf Hf Hf O Hf Hf O O O O O O O Hf O Hf O O O O O O Hf O Hf Hf O O Hf O Hf O O O O O Hf Hf Hf O O Hf O O O Hf O O O Hf Hf O O Hf O O O O Hf Hf O O O La O O O La O O Zr O Zr O La O O La La O O O La", "tags": "100111001101111001110010100101000110100000010100001100010110011111110101211221212111122111112222212112211222112221221111111122221112212212112222111111111111111111111", "positions_angstrom": [[3.962, 2.292, 15.389], [4.109, 6.675, 7.228], [1.584, 4.051, 7.752], [9.02, 9.045, 11.918], [6.978, 5.411, 11.136], [1.698, 4.56, 10.993], [2.352, 7.379, 5.475], [8.678, 5.124, 7.369], [2.163, 0.022, 9.403], [8.723, 3.299, 9.436], [1.629, 8.667, 6.196], [7.243, 4.496, 12.528], [0.667, 4.106, 17.398], [1.527, 9.054, 9.329], [6.489, 10.258, 12.124], [1.655, 8.47, 7.822], [7.398, 9.168, 8.285], [4.427, 8.051, 14.116], [9.21, 9.901, 10.597], [2.594, 3.373, 11.773], [3.836, 0.393, 6.054], [2.869, 3.189, 7.284], [2.44, 5.907, 11.566], [0.127, 3.354, 7.588], [3.342, 7.247, 11.281], [7.943, 5.652, 6.005], [7.91, 9.407, 5.185], [-0.006, 9.26, 9.816], [6.96, 10.434, 7.365], [2.35, 8.09, 10.312], [5.672, 6.67, 7.648], [6.789, 10.482, 5.744], [5.194, 10.15, 5.504], [4.777, 10.409, 10.066], [3.948, 9.422, 14.92], [5.534, 3.272, 6.41], [0.642, 3.297, 15.954], [0.074, 8.82, 5.708], [6.182, 8.06, 8.344], [6.534, 6.389, 6.317], [7.602, 4.289, 5.132], [2.514, 9.981, 5.802], [3.943, 3.288, 6.054], [3.498, 2.165, 9.669], [9.007, 8.393, 5.911], [5.732, 0.705, 11.132], [3.984, 0.674, 7.659], [2.973, 6.073, 6.222], [8.116, 2.613, 7.035], [3.692, 1.853, 5.3], [0.235, 4.476, 11.603], [1.765, 4.404, 9.369], [9.042, 3.619, 7.883], [3.614, 4.779, 5.4], [7.008, 1.477, 5.099], [4.682, 6.745, 10.494], [8.846, 6.849, 5.358], [3.823, 8.064, 12.566], [8.037, 3.107, 11.971], [8.65, 8.45, 7.509], [5.913, 5.393, 8.616], [3.625, 0.646, 9.198], [9.288, 1.059, 10.813], [8.172, 2.284, 10.572], [3.954, 2.856, 11.032], [5.621, 5.45, 10.232], [8.365, 5.258, 13.406], [4.795, 4.138, 10.616], [7.038, 2.917, 5.869], [7.889, 9.655, 9.699], [1.665, 5.462, 6.974], [6.745, 1.637, 10.216], [0.605, 6.108, 23.562], [6.993, 2.753, 19.25], [2.99, 4.329, 19.479], [8.246, 7.849, 21.553], [5.525, 0.854, 21.748], [0.97, 7.714, 13.414], [8.29, 2.597, 23.508], [3.826, 9.539, 19.906], [0.6, 2.608, 23.567], [0.271, 8.322, 15.108], [2.917, 7.706, 19.419], [10.553, 6.17, 18.134], [5.333, 6.102, 17.994], [0.598, 9.61, 23.569], [6.998, 4.348, 23.135], [7.874, 7.886, 19.4], [3.908, 0.667, 17.574], [9.337, 9.652, 19.835], [6.784, 6.013, 19.489], [9.488, 2.73, 19.87], [8.246, 4.346, 21.55], [8.29, 9.594, 23.514], [5.525, 4.353, 21.745], [1.748, 7.859, 23.14], [0.275, 0.856, 21.751], [3.126, 0.874, 19.42], [2.995, 7.865, 21.553], [9.4, 9.635, 16.186], [1.7, 5.812, 19.295], [8.245, 0.845, 21.555], [5.525, 7.856, 21.747], [7.015, 0.98, 17.38], [0.392, 2.267, 18.492], [0.273, 7.858, 21.753], [4.41, 2.604, 22.034], [6.996, 7.849, 23.138], [4.3, 2.556, 19.806], [1.334, 3.892, 14.649], [1.746, 0.858, 23.143], [8.295, 6.093, 23.508], [9.661, 2.603, 22.037], [1.33, 1.924, 16.571], [5.849, 2.602, 23.562], [3.041, 9.61, 23.513], [1.402, 9.581, 16.277], [1.847, 2.692, 19.677], [8.069, 4.424, 19.46], [10.48, 9.551, 17.98], [8.554, 0.878, 15.872], [1.645, 0.942, 13.881], [4.761, 1.783, 11.916], [7.882, 0.864, 19.308], [2.996, 4.356, 21.549], [3.046, 6.108, 23.503], [3.043, 2.611, 23.511], [9.663, 6.102, 22.036], [4.066, 7.656, 17.811], [6.144, 4.883, 16.571], [4.2, 6.069, 19.907], [9.659, 9.605, 22.04], [6.994, 0.848, 23.14], [9.236, 7.814, 18.002], [5.852, 6.102, 23.559], [4.413, 6.105, 22.031], [9.443, 6.081, 19.944], [0.275, 4.353, 21.751], [3.9, 4.545, 17.742], [6.888, 10.482, 15.138], [1.75, 4.356, 23.138], [4.408, 9.606, 22.038], [5.848, 9.601, 23.566], [2.996, 0.862, 21.556], [9.632, 2.749, 15.517], [7.954, 6.128, 15.726], [9.409, 0.973, 17.899], [8.894, 7.896, 14.261], [1.256, 0.412, 18.864], [9.91, 6.751, 12.299], [6.727, 7.492, 17.394], [9.01, 0.597, 13.895], [2.71, 0.602, 15.453], [8.82, 5.0, 17.706], [7.606, 9.45, 13.584], [5.882, 4.249, 13.308], [5.336, 2.665, 17.324], [1.176, 8.069, 18.59], [10.615, 6.664, 16.133], [5.586, 9.479, 16.925], [3.81, 4.416, 14.431], [6.076, 8.095, 14.12], [6.824, 9.612, 19.25], [3.977, 6.661, 14.798], [10.515, 2.268, 13.14]]}, "run_times": ["melt and quench of 2 cells with the learned potential PET-MAD, 64 runs (165 atoms): 2,070 to 5,464 s each on 4 vCPUs (AMD EPYC, Intel Xeon).", "r²SCAN relaxation, 128 runs (165 atoms): 116 to 907 s each on 16 vCPUs (AMD EPYC, Intel Xeon).", "HSE06 single point, 4 runs (165 atoms): 551 to 879 s each on 16 vCPUs (AMD EPYC, Intel Xeon)."]}